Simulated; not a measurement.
{"formula": "Sc3ZnO", "space_group": "Pm-3m", "property": "relaxed structure and formation energy", "method": {"name": "r²SCAN", "program": "dft", "known_error": "On compounds other than oxides and halides in our tests, it missed measured formation enthalpies by 0.06 eV per atom and volumes by 1.6% on average. Its competing phases and elements may have used one too. Put on one zero, their energies agreed within 0.13 meV per atom in nine of ten, but about one magnetic run in fifty ended in another state."}, "notes": ["A learned potential took the relaxation's first steps, and DFT finished it. No distortion of lower symmetry was looked for, except any that an order of spins or orbitals brings, so the crystal may be unstable against one.", "The hull is built from a list of measured and predicted phases of these elements, in the same method. Most of those were relaxed by a learned potential and then loosely by DFT, which in a few left the potential's cell as it was.", "In our tests the cohesive energies of 22 transition metals missed by 0.4 eV per atom on average, and a compound carries its elements' errors in proportion.", "The states at the Fermi level are averaged over about 0.1 eV.", "The formation energy is relative to hcp Sc (ferromagnetic in r²SCAN, unlike the real metal; the moments lower it by about 40 meV per atom), hcp Zn and O₂ molecules.", "Our list of phases has no other structure of this formula, so none was compared."], "structure": {"cell": {"a": 4.346}, "sites": [["Sc", "3c", 0, 0.5, 0.5], ["Zn", "1a", 0, 0, 0], ["O", "1b", 0.5, 0.5, 0.5]], "relaxed_in": "r²SCAN", "before_relaxation": {"source": "a calculated one from the Open Quantum Materials Database", "space_group": "Pm-3m", "cell": {"a": 4.358}, "sites": [["Sc", "3c", 0, 0.5, 0.5], ["Zn", "1a", 0, 0, 0], ["O", "1b", 0.5, 0.5, 0.5]]}}, "values": {"formation_energy_eV_per_atom": -1.517, "energy_above_hull_meV_per_atom": 0, "cohesive_energy_eV_per_atom": 4.8, "band_gap_eV": 0.0, "states_at_fermi_level_per_eV_per_atom": 0.42, "unenhanced_sommerfeld_coefficient_mJ_per_K2_per_mol_of_atoms": 1.0, "density_g_per_cm3": 4.37, "volume_Å3_per_atom": 16.42, "magnetic_order": "none", "dimensions_of_bonding": 3, "is_polar": false, "nearest_neighbours_Å": {"Sc–O": 2.17, "Sc–Zn": 3.07}, "neighbours": {"Sc": "2 O at 2.17 Å (180° apart), 8 Sc at 3.07 Å and 4 Zn at 3.07 Å", "Zn": "12 Sc at 3.07 Å [cuboctahedron]", "O": "6 Sc at 2.17 Å [OSc₆ octahedron]"}, "lowest_mixture_of_other_formulas": [{"formula": "Sc2Zn", "space_group": "Pnma", "share_of_atoms": 0.6, "formation_energy_eV_per_atom": -0.295, "structure_is_from": "OQMD"}, {"formula": "Sc2O3", "space_group": "Ia-3", "share_of_atoms": 0.333, "formation_energy_eV_per_atom": -3.857, "structure_is_from": "the Materials Project"}, {"formula": "Sc", "share_of_atoms": 0.067}], "energy_above_that_mixture_meV_per_atom": -53}, "notes_on_the_results": {"notes": ["The relaxed crystal is itself among the listed phases, one from OQMD.", "No lower state came from starting with parallel spins. The first, coarse run had moments, which died in the relaxation."]}, "run_times": {"relaxation_and_ground_state": ["The learned potential PET-MAD, first guess at the structure, which DFT may not use (5 atoms): 9 s on 4 vCPUs (Intel Xeon).", "r²SCAN single point, 5 runs (5 atoms): from 3 s (500 k-points, light settings) to 6 s (108 k-points, spin-polarised) on 4 vCPUs, summing to 23 s.", "r²SCAN relaxation, 2 runs (5 atoms, 500 k-points, spin-polarised, 4 steps): 6 to 7 s each on 4 vCPUs (AMD EPYC).", "r²SCAN single point with band energies (5 atoms, 9×9×9 k-mesh, bands at 118 k-points): 6 s on 4 vCPUs (AMD EPYC).", "Together these used 3.4 vCPU-minutes."]}}